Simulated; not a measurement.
{"formula": "AmSiF7", "space_group": "P2_1", "property": "Bader charges", "method": {"name": "r²SCAN, with Bader's analysis of the density", "program": "our DFT code", "known_error": "In our tests on over 100 crystals, our DFT code's and VASP's mean charges of an element differed by 0.01 e in the median, and by about 0.3 e at most, in perchlorates, where our DFT code's match a calculation with all the electrons."}, "notes": ["Sites are numbered by element in the order of the structure's list, and are given only where an element's atoms differ by 0.05 e or more.", "A Bader charge is not an oxidation state: in a salt it's usually smaller, and in an alloy it also counts how the atoms share the space.", "Our own script averages the atoms' charges, and gives any maximum of the density on a bond between two like atoms of a non-metal or metalloid to those atoms.", "The values leave out spin–orbit coupling.", "The remaining notes are on the crystal's structure and ground state.", "Nearly all the compounds of Am from which the hull is built are copies of like elements' compounds, so a missing competing phase is likelier than usual.", "A partly filled 5f shell has several states in r²SCAN, and a calculation can end in one that is up to 0.1 eV per atom above the lowest, with another gap and another ranking of the magnetic orders. In our tests against measurement, r²SCAN bound trivalent americium too weakly, by about 0.8 eV for each Am atom, and tetravalent by 0.4. So it can make americium divalent where it really isn't.", "The ground state's moments on americium are the spins alone, without the orbital moments that spin–orbit coupling brings. In trivalent americium, the usual kind, the orbital moment cancels the spin, so americium may really have no moment.", "r²SCAN puts the filled 5f levels of americium too high and the empty ones too low, so the real gap may be much wider than r²SCAN's, as it was by 1.5 to 2 eV in our tests of three dioxides.", "The ground state's two gaps alone don't show whether spin–orbit coupling has inverted the bands.", "With spin–orbit coupling a gap in r²SCAN is usually too narrow, unless the bands are inverted, so it needn't be nearer the real one than the gap without.", "r²SCAN can choose the wrong magnetic order, or give one to a crystal that really has none."], "caution": "The crystal's structure or ground state is in some doubt; see the notes after the results.", "structure": {"cell": {"a": 6.046, "b": 5.108, "c": 7.857, "beta": 101.75}, "sites": [["Am", "2a", 0.1633, 0, 0.1884], ["Si", "2a", 0.3067, 0.0153, 0.7188], ["F", "2a", 0.1069, 0.7827, 0.7146], ["F", "2a", 0.1041, 0.588, 0.0543], ["F", "2a", 0.1039, 0.2492, 0.6948], ["F", "2a", 0.2713, -0.0011, 0.5002], ["F", "2a", 0.3428, 0.0353, 0.938], ["F", "2a", 0.4976, 0.751, 0.2773], ["F", "2a", 0.4881, 0.2871, 0.2615]], "relaxed_in": "r²SCAN", "starting_structure": "a guess, made by putting other elements into another crystal's structure, with its cell estimated from like compounds, by learned potentials and a fit to DFT's volumes"}, "values": {"mean_charges_e": {"Am": 2.41, "Si": 3.43, "F": -0.83}, "charges_of_unlike_sites_e": {"F1": -0.85, "F2": -0.77, "F3": -0.84, "F4": -0.84, "F5": -0.85, "F6": -0.84, "F7": -0.85}, "mean_basin_volumes_Å3": {"Am": 17.0, "Si": 2.3, "F": 13.7}}, "ground_state": {"method": "r²SCAN", "program": "our DFT code", "energy_above_hull_meV_per_atom": 0, "magnetic_order": "ferromagnetic", "kind_of_order_is_decided_in_this_method": false}, "notes_on_the_results": {"notes": ["The basins leave out 3% of the cell, where the density is under 0.001 electrons per bohr³.", "The remaining notes are on the crystal's structure and ground state.", "The magnetic order is undecided, since the lowest states are too close to rank with confidence."]}, "run_times": {"this_property": ["Our DFT code, r²SCAN single point with Bader charges (18 atoms, 200 k-points, spin-polarised): 2.3 min on 16 vCPUs (Intel Xeon)."]}}